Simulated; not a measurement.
{"formula": "Cs2Co3(N3)8", "space_group": "P2_1/c", "property": "band gap", "method": {"name": "HSE06, without phonons or spin–orbit coupling", "program": "dft", "known_error": "In our tests on 44 magnetic insulators of 3d metals, HSE06 missed the measured gap, mostly an edge of absorption, by 0.7 eV on average, and was usually too wide."}, "notes": ["HSE06 can open a false gap in a magnetic chalcogenide, pnictide or intermetallic compound of V, Cr, Fe, Co or Ni that is really a metal, or make a real gap far too wide: in one of our tests three times the measured one.", "Excitations within a partly filled d shell can absorb light far below this gap.", "Coordinates of k are in the reciprocal axes of the conventional cell.", "The remaining notes are on the crystal's structure and ground state.", "r²SCAN makes azides too stable beside N₂. So an azide can seem stable though the real one would release energy by giving off N₂.", "r²SCAN can choose the wrong magnetic order, or give one to a crystal that really has none."], "values": {"band_gap_eV": 3.57, "gap_type": "direct", "valence_top_at": "zone-boundary point k = (0.5, 0.5, 0)", "conduction_bottom_at": "zone-boundary point k = (0.5, 0.5, 0)", "least_direct_gap_eV": 3.57}, "structure": {"cell": {"a": 11.443, "b": 5.578, "c": 15.91, "beta": 115.82}, "sites": [["Cs", "4e", 0.4538, 0.1391, 0.8436], ["Co", "2a", 0, 0, 0], ["Co", "4e", -0.0016, 0.5007, 0.8936], ["N", "4e", 0.1073, 0.6843, 0.6244], ["N", "4e", 0.1023, 0.6814, 0.4395], ["N", "4e", 0.1103, 0.1662, 0.5295], ["N", "4e", 0.1261, 0.2405, 0.2846], ["N", "4e", 0.1366, 0.1343, 0.7286], ["N", "4e", 0.1263, 0.1145, 0.3431], ["N", "4e", 0.2082, 0.6416, 0.4454], ["N", "4e", 0.2171, 0.6548, 0.6799], ["N", "4e", 0.2266, 0.1474, 0.5681], ["N", "4e", 0.3104, 0.6046, 0.4509], ["N", "4e", 0.3232, 0.6264, 0.7349], ["N", "4e", 0.3375, 0.1258, 0.6061]], "relaxed_in": "r²SCAN", "starting_structure": "a measured one from the Crystallography Open Database"}, "ground_state": {"method": "r²SCAN", "program": "dft", "energy_above_hull_meV_per_atom": 349, "band_gap_eV": 1.4, "magnetic_order": "antiferromagnetic"}, "notes_on_the_results": {"notes": ["The valence bands are as high at the zone-boundary point k = (0, 0.5, 0), to within 0.01 eV."]}, "run_times": {"this_property": ["HSE06 single point with band energies (58 atoms, 9 k-points, bands at 8 k-points, spin-polarised): 2.3 min on 32 vCPUs (AMD EPYC)."]}}